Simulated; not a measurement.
{"formula": "ZnSnO3", "space_group": "R-3", "property": "vacancy", "of": {"defect": "Zn vacancy", "charge": 0}, "method": {"name": "r²SCAN supercell, relaxed in a fixed cell", "program": "dft", "known_error": "In 25 pure metals the vacancy's energy was 0.3 eV from the measured one on average and up to 1.1 eV off, and five vacancies other than O's in compounds with a gap were 0.2 to 1.1 eV too low; no alloy or metallic compound was checked, and of magnetic compounds only two oxides, whose O vacancies were 0.3 and 0.9 eV too high."}, "notes": ["It is in a supercell of 80 atoms that repeats every 10.6 Å.", "In the compound the chemical potential of Zn is at most its element's, and wherever it is lower, the vacancy costs less by as much.", "Only the neutral defect was calculated, though in a crystal with a gap a charged one may cost less.", "The values leave out spin–orbit coupling.", "The remaining notes are on the crystal's structure and ground state.", "A real form can lie above another if it is made at high pressure or temperature. DFT can also misrank two forms, as r²SCAN puts rutile above anatase, and hcp Co above bcc.", "The gap of an oxide of Zn, Cd, In or tetravalent Sn in r²SCAN is often half the real one."], "caution": "Some of these results are doubtful; see the notes after them.", "structure": {"cell": {"a": 5.3, "c": 14.058}, "sites": [["Zn", "6c", 0, 0, 0.1351], ["Sn", "6c", 0, 0, 0.3503], ["O", "18f", 0.0074, 0.3061, 0.2519]], "relaxed_in": "r²SCAN", "starting_structure": "a calculated one from the Materials Project"}, "values": {"formation_energy_with_its_atom_put_in_its_element_eV": 7.08, "the_same_with_no_atom_moved_eV": 7.61, "element_as": "hcp Zn (space group P6_3/mmc)", "change_of_net_moment_muB": 2.0}, "ground_state": {"method": "r²SCAN", "program": "dft", "energy_above_hull_meV_per_atom": 55, "magnetic_order": "none"}, "notes_on_the_results": {"notes": ["Relaxing moves the nearest atoms: 6 O by 0.11 Å outwards.", "The crystal's gap in r²SCAN is 2.20 eV, and the vacancy leaves 2.0 empty states about 0.1 eV above the valence band.", "Many real oxides, nitrides and halides trap a hole on one or two anions beside a cation's vacancy, and a functional without exact exchange tends to spread it. So such a vacancy's empty levels may lie much deeper in the gap, and nothing here shows that it is a shallow acceptor.", "A learned potential (PET-OMat) gave DFT its first guess, and found no other low minimum by pushing the atoms around this vacancy. Four further starting structures for DFT had a new bond between two of the vacancy's anions. Those gave no clearly lower form. Also relaxed: the same site from a starting structure with bonded anions, 0.05 eV higher (its largest move is O's 0.96 Å and its shortest new contact is O–O at 1.49 Å); the same site from a starting structure with bonded anions, 0.99 eV higher (its largest move is O's 1.40 Å, its shortest new contact is O–O at 1.50 Å and its highest filled level lies about 0.7 eV above the valence band); the same site from a starting structure with bonded anions, 1.23 eV higher (its largest move is O's 0.71 Å and its shortest new contact is O–O at 1.54 Å); the same site from a starting structure with bonded anions, 1.39 eV higher.", "The remaining notes are on the crystal's structure and ground state.", "Another structure of this formula, one from the Materials Project in space group R3c, lies 23 meV per atom below the crystal."]}, "run_times": {"this_property": ["The learned potential PET-OMat, relaxations of a supercell with a vacancy (79 atoms, 1 defect position): 63 s on 16 vCPUs (AMD EPYC).", "r²SCAN relaxation in a fixed cell, 7 runs (9 k-points): from 20 s (79 atoms, 5 steps) to 64 s (79 atoms, spin-polarised, 7 steps) on 16 vCPUs (AMD EPYC), summing to 5.5 min.", "r²SCAN single point, 15 runs (79 atoms): from 28 s to 67 s (both of those: 9 k-points, spin-polarised) on 16 vCPUs (AMD EPYC), summing to 10 min.", "r²SCAN single point, 2 runs (10 atoms): 5 s (72 k-points) and 6 s (128 k-points) on 4 vCPUs (AMD EPYC).", "Together these used 4.5 vCPU-hours.", "Its runs, timed or not, include those on the perfect crystal, but not any shared ones behind its element's energy."]}}